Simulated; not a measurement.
{"formula": "Eu2AgSi3", "space_group": "Fddd", "property": "orbital make-up of the electronic states", "method": {"name": "r²SCAN, with Löwdin's projections of the states", "program": "our DFT code", "known_error": "In our tests on 61 crystals, our DFT code and VASP agreed within 0.05 eV on a centre and 1 point on a share nine times in ten, but another choice of orbitals often changes a share by 10 to 60% of itself, and typically moves a centre by 0.1 eV, or by 0.3 for an early metal's d and 0.7 for a metal's p."}, "notes": ["Our DFT code projects the states on free atoms' orbitals, made orthogonal by Löwdin's method, and our own script averages over energy, so counts and shares are approximate.", "A shell's centre is the mean energy of the middle 80% of its filled states, over all its element's atoms, and its marks are the means around their 10% and 90% points. Its count includes its share of the bonds, so a formally empty shell has one too.", "Energies are from the Fermi level, and states are counted down to −12 eV, or −17 for Eu 5d and Si 3p. A shell may have gaps between its marks, so its centre is a mean and needn't be a level. Weight in a distant band can pull a mark far out, and the centre too.", "Densities of states are of both spins, and are converged to about 5%, except beside narrow peaks and in dips. Those at the Fermi level are averaged over about 0.1 eV, so beside a steep edge they take in its tail.", "The rest of the states lies in shells that aren't named, such as most elements' outer s, or in no orbital, as between the atoms. Most metals' empty p shells aren't projected on, so their neighbours' counts and shares take in part of that weight.", "The d shell of Eu is wide enough to take in part of the neighbours' states, so its weight in the filled states and at the Fermi level can be too high.", "These states are calculated without spin–orbit coupling, which would split Eu 4f.", "The remaining notes are on the crystal's structure and ground state.", "r²SCAN puts Eu's filled 4f levels too high, which narrows the gap of a compound of divalent Eu or closes it, and its volume can be 5% too small.", "r²SCAN can choose the wrong magnetic order in a metal."], "structure": {"origin_choice": 2, "cell": {"a": 8.37, "b": 14.508, "c": 17.586}, "sites": [["Eu", "16g", 0.125, 0.125, 0.0006], ["Eu", "16g", 0.125, 0.125, 0.5017], ["Ag", "16f", 0.125, 0.2919, 0.125], ["Si", "16f", 0.125, 0.4631, 0.125], ["Si", "32h", 0.1172, 0.2941, 0.8773]], "relaxed_in": "r²SCAN", "starting_structure": "a measured one from the Crystallography Open Database"}, "values": {"filled_shells": {"Eu 5d": {"electrons_per_atom": 1.7, "centre_eV": -2.94, "lower_mark_eV": -8.7, "upper_mark_eV": -0.4}, "Eu 4f": {"electrons_per_atom": 6.8, "centre_eV": -0.29, "lower_mark_eV": -0.4, "upper_mark_eV": -0.2}, "Ag 4d": {"electrons_per_atom": 9.7, "centre_eV": -5.71, "lower_mark_eV": -6.5, "upper_mark_eV": -4.7}, "Si 3p": {"electrons_per_atom": 3.0, "centre_eV": -3.08, "lower_mark_eV": -7.1, "upper_mark_eV": -0.9}}, "states_at_the_fermi_level_per_eV_per_atom": 0.5, "mean_states_per_eV_per_atom_in_ranges_from_the_fermi_level": {"−1.5 to 0 eV": 1.86, "−0.3 to 0 eV": 4.56, "0 to 0.3 eV": 0.35, "0 to 1.5 eV": 0.33}, "shares_at_the_fermi_level_percent": {"Eu 4f": 66, "Eu 5d": 17, "Si 3p": 13, "Ag 4d": 1, "the rest": 4}, "states_at_the_fermi_level_per_eV_per_atom_of_its_element": {"Eu 5d": 0.25, "Eu 4f": 0.99, "Ag 4d": 0.026, "Si 3p": 0.13}}, "ground_state": {"method": "r²SCAN", "program": "our DFT code", "energy_above_hull_meV_per_atom": 0, "magnetic_order": "ferromagnetic"}, "notes_on_the_results": {"notes": ["Within 1.5 eV of the Fermi level the density of states, per eV and atom and averaged over about 0.1 eV, is highest (8.02) at −0.30 eV. It stays above half of that from −0.42 to −0.12 eV. Within 1.5 eV of the Fermi level it is lowest (0.26) at +1.40 eV."]}, "run_times": {"this_property": ["Our DFT code, r²SCAN single point with density of states (24 atoms, 6×6×6 k-mesh, 10×10×10 k-mesh for the density of states, spin-polarised): 8.7 min on 16 vCPUs (AMD EPYC)."]}}